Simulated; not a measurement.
{"formula": "K3GeF7", "space_group": "P4/mbm", "property": "electric field gradients and quadrupole couplings", "method": {"name": "r²SCAN", "program": "dft", "known_error": "In our tests on 74 crystals, 83 quadrupole couplings of various elements lay typically 10% from the measured ones, and within 25% four times in five, though small ones can be far off."}, "notes": ["The gradients are for atoms at rest. Vzz is the tensor's principal value of largest size. A coupling is the size of eQVzz/h, for the isotope's tabulated quadrupole moment Q (Stone, IAEA, INDC(NDS)-0833, 2021). A site's number counts its element's sites in the structure's order.", "The remaining notes are on the crystal's structure and ground state.", "The gap of a halide in r²SCAN is typically 25 to 35% too narrow, by our tests."], "structure": {"cell": {"a": 7.753, "c": 5.611}, "sites": [["K", "2a", 0, 0, 0], ["K", "4h", 0.1904, 0.6904, 0.5], ["Ge", "2d", 0, 0.5, 0], ["F", "2b", 0, 0, 0.5], ["F", "4g", 0.1638, 0.6638, 0], ["F", "8k", 0.3859, 0.8859, 0.2308]], "relaxed_in": "r²SCAN", "starting_structure": "a guess, made by putting other elements into another crystal's structure, and relaxing or resizing it with learned potentials"}, "values": {"sites": {"K1": {"Vzz_1e21_V_per_m2": -1.71, "asymmetry": 0.0, "Vzz_axis": "along c (towards a neighbouring F)", "isotope": "39K", "quadrupole_coupling_size_MHz": 2.5, "highest_NQR_line_MHz": 1.25}, "K2": {"Vzz_1e21_V_per_m2": 0.43, "asymmetry": 0.12, "Vzz_axis": "along c (towards a neighbouring F)", "isotope": "39K", "quadrupole_coupling_size_MHz": 0.626, "highest_NQR_line_MHz": 0.314}, "Ge": {"Vzz_1e21_V_per_m2": 0.95, "asymmetry": 0.09, "isotope": "73Ge", "quadrupole_coupling_size_MHz": 4.51, "highest_NQR_line_MHz": 0.751}, "F1": {"Vzz_1e21_V_per_m2": 0.46, "asymmetry": 0.0}, "F2": {"Vzz_1e21_V_per_m2": 12.0, "asymmetry": 0.06}, "F3": {"Vzz_1e21_V_per_m2": 12.9, "asymmetry": 0.1}}}, "ground_state": {"method": "r²SCAN", "program": "dft", "energy_above_hull_meV_per_atom": 9, "magnetic_order": "none"}, "run_times": {"this_property": ["r²SCAN single point with electric field gradients (22 atoms, 175 k-points): 24 s on 4 vCPUs (Intel Xeon)."]}}